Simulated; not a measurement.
{"formula": "CrZr3Se8", "space_group": "R-3m", "property": "Bader charges", "method": {"name": "r²SCAN+rVV10, with Bader's analysis of the density", "program": "our DFT code", "known_error": "In our tests on over 100 crystals, our DFT code's and VASP's mean charges of an element differed by 0.01 e in the median, and by about 0.3 e at most, in perchlorates, where our DFT code's match a calculation with all the electrons."}, "notes": ["Sites are numbered by element in the order of the structure's list, and are given only where an element's atoms differ by 0.05 e or more.", "A Bader charge is not an oxidation state: in a salt it's usually smaller, and in an alloy it also counts how the atoms share the space.", "Our own script averages the atoms' charges, and gives any maximum of the density on a bond between two like atoms of a non-metal or metalloid to those atoms.", "Electrons between the atoms, as in an electride, count as an atom's unless the density has a maximum there.", "The remaining notes are on the crystal's structure and ground state.", "Without a U, r²SCAN+rVV10 can turn an insulating sulfide or selenide with moments into a metal, as r²SCAN did GaV₄S₈ in our tests, though most such metals had no gap in HSE06 either.", "r²SCAN+rVV10 can give a metal moments that are too large, or that the real one lacks, and can choose the wrong order."], "caution": "The crystal's structure or ground state is in some doubt; see the notes after the results.", "values": {"mean_charges_e": {"Cr": 1.25, "Zr": 2.01, "Se": -0.91}, "charges_of_unlike_sites_e": {"Se1": -0.95, "Se2": -0.9}, "mean_basin_volumes_Å3": {"Cr": 10.8, "Zr": 13.1, "Se": 31.1}}, "structure": {"cell": {"a": 7.428, "c": 18.787}, "sites": [["Cr", "3a", 0, 0, 0], ["Zr", "9e", 0.5, 0, 0], ["Se", "6c", 0, 0, 0.2478], ["Se", "18h", 0.1599, 0.8401, 0.082]], "relaxed_in": "r²SCAN+rVV10", "starting_structure": "a calculated one from the Alexandria database"}, "ground_state": {"method": "r²SCAN+rVV10", "program": "our DFT code", "energy_above_hull_meV_per_atom": 72, "magnetic_order": "antiferromagnetic", "kind_of_order_is_decided_in_this_method": false}, "notes_on_the_results": {"notes": ["The remaining notes are on the crystal's structure and ground state.", "The crystal's relaxation began in space group C2/m with 12 atoms in the primitive cell, and ended within 0.03 Å of the higher symmetry of space group R-3m.", "The magnetic order is undecided, since the lowest states are too close to rank with confidence.", "The ground state's Fermi level lies about 0.5 eV below a gap of about 0.5 eV, with 2 holes between them for every 24 atoms."]}, "run_times": {"this_property": ["Our DFT code, r²SCAN+rVV10 single point with Bader charges (24 atoms, 192 k-points, spin-polarised): 2.6 min on 16 vCPUs (AMD EPYC)."]}}